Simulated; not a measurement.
{"formula": "TlMgMnBr5", "space_group": "C2/c", "property": "magnetic ground state among collinear orders", "method": {"name": "r²SCAN+U+rVV10 (U = 1.7 eV on Mn)", "program": "dft", "known_error": "On oxides and halides with a U in our tests, it told rightly whether a magnet has a net moment or is an antiferromagnet in 158 of 184, missed measured ordered moments by 0.3 μB on average, and gave an order to 10 of 11 that really have none. Its competing phases and elements may have used any of our builds. Put on one zero, their energies agreed within 0.13 meV per atom in nine of ten, but about one magnetic run in fifty ended in another state."}, "notes": ["The moments are spins alone, and a site's is that within a sphere whose radius is about 0.4 of its atom's shortest bond.", "The values with spin–orbit coupling rest on a further run, with no atom moved and the spins started along c. All the others leave it out.", "In our tests on five chlorides and bromides, the gap in r²SCAN with a U was up to 1.5 eV too narrow.", "With spin–orbit coupling a gap in r²SCAN+U+rVV10 is usually too narrow, so it needn't be nearer the real one than the gap without."], "caution": "Some of these results are doubtful; see the notes after them.", "values": {"magnetic_order": "antiferromagnetic", "kind_of_order_is_decided_in_this_method": true, "net_moment_μB_per_formula_unit": 0.0, "site_moments_μB": {"Mn": [4.42, -4.42]}, "with_spin_orbit": {"sizes_of_spin_moments_μB": {"Mn": 4.42}}, "without_it_on_the_same_k_points": {"sizes_of_spin_moments_μB": {"Mn": 4.42}}, "list_of_orders": [{"order": "the ground state's order (spins opposed in all of the Mn–Mn pairs at 5.57 Å and none at 6.51 Å)", "energy_meV_per_magnetic_atom": -0.9}, {"order": "spins opposed in half of the Mn–Mn pairs at 5.57 Å and half at 6.51 Å", "energy_meV_per_magnetic_atom": -0.8}, {"order": "spins opposed in none of the Mn–Mn pairs at 5.57 Å and all at 6.51 Å", "energy_meV_per_magnetic_atom": -0.6}, {"order": "spins opposed in all of the Mn–Mn pairs at 5.57 Å and half at 6.51 Å", "energy_meV_per_magnetic_atom": -0.6}, {"order": "parallel spins", "energy_meV_per_magnetic_atom": 0}]}, "structure": {"cell": {"a": 8.986, "b": 12.1, "c": 9.633, "beta": 110.46}, "sites": [["Tl", "4e", 0, 0.3448, 0.25], ["Mg", "4a", 0, 0, 0], ["Mn", "4e", 0, 0.6807, 0.25], ["Br", "4e", 0, 0.0763, 0.25], ["Br", "8f", 0.1192, 0.2004, 0.6038], ["Br", "8f", 0.1929, 0.4318, 0.9552]], "relaxed_in": "r²SCAN+U+rVV10 (U = 1.7 eV on Mn)", "starting_structure": "a calculated one from the Alexandria database"}, "ground_state": {"method": "r²SCAN+U+rVV10", "program": "dft", "energy_above_hull_meV_per_atom": 72}, "notes_on_the_results": {"notes": ["By their coarse meshes of k-points, the list's energies can be several meV off.", "The lowest orders that were compared lie within 1 meV per magnetic atom of each other, so in this method the crystal would order only below about 10 K, if at all, unless other pairs of spins couple more strongly.", "Spins are opposed in all of the Mn–Mn pairs at 5.57 Å and in none at 6.51 Å. The spins form alternating (100) layers, 4.2 Å apart.", "This is the lowest state found from nine collinear starts. The list's distances and energies, per Mn, are from rougher runs with fewer k-points, on the structure relaxed from parallel spins. With the full k-points, and relaxed only where that promised a gain, this state lies 0.9 meV per Mn below parallel spins. Relaxing this order promised next to no gain, so its structure is the one to which the parallel start relaxed. The list leaves out further states, from −0.6 up.", "The ground state's band edges weren't searched for again with spin–orbit coupling, so its gap with that may be too wide."]}}